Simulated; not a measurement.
{"formula": "Rb2H2P2O6·2H2O", "space_group": "P2_1/c", "property": "relaxed structure and formation energy", "method": {"name": "r²SCAN", "program": "dft", "known_error": "On oxides and halides in our tests, it missed measured formation enthalpies by 0.07 eV per atom and volumes by 1% on average. Its competing phases and elements may have used any of our builds. Put on one zero, their energies agreed within 0.13 meV per atom in nine of ten, but about one magnetic run in fifty ended in another state."}, "notes": ["A learned potential took the relaxation's first steps, and DFT finished it. No distortion of lower symmetry was looked for, except any that an order of spins or orbitals brings, so the crystal may be unstable against one.", "The hull is built from a list of measured and predicted phases of these elements, in the same method. Most of those were relaxed by a learned potential and then loosely by DFT, which in a few left the potential's cell as it was.", "The formation energy leaves out zero-point energy, which matters with so much hydrogen.", "A label such as Rb1 counts that element's sites, in the structure's order.", "The formation energy is relative to bcc Rb, H₂ molecules, black P (measured enthalpies usually start from red P or else from white P, which lies higher) and O₂ molecules.", "Our list of phases has no other structure of this formula, so none was compared.", "The gap in r²SCAN is typically 20 to 30% too narrow, by our tests."], "values": {"formation_energy_eV_per_atom": -1.686, "energy_above_hull_meV_per_atom": 56, "cohesive_energy_eV_per_atom": 4.19, "band_gap_eV": 5.75, "gap_is_direct": true, "least_direct_gap_eV": 5.75, "density_g_per_cm3": 2.68, "volume_Å3_per_atom": 12.64, "magnetic_order": "none", "dimensions_of_bonding": 3, "is_polar": false, "nearest_neighbours_Å": {"H–O": 0.97, "P–O": 1.5, "Rb–O": 2.93}, "neighbours": {"Rb1 and Rb2": "8 O at 2.93 to 3.10 Å [more O from 3.57 Å]", "H1, H2 and H6": "1 O at 0.98 to 1.02 Å, facing 1 O at 1.52 to 1.72 Å (O–H···O 169 to 177°)", "H3, H4 and H5": "1 O at 0.97 to 0.98 Å, facing 1 O at 1.87 to 1.90 Å (O–H···O 165 to 173°)", "P1 and P2": "3 O at 1.50 to 1.60 Å and 1 P at 2.19 Å", "O1, O3 and O7": "1 P at 1.50 to 1.52 Å and 2 Rb at 2.96 to 3.02 Å", "O2": "1 H at 1.02 Å, 1 P at 1.60 Å and 2 Rb at 3.05 and 3.09 Å", "O4 and O5": "2 H at 0.97 to 0.98 Å (102 to 105° apart) and 3 Rb at 2.93 to 3.10 Å", "O6": "1 P at 1.52 Å and 1 Rb at 3.06 Å", "O8": "1 H at 1.02 Å, 1 P at 1.58 Å and 1 Rb at 2.96 Å"}, "shortest_distances_of_other_pairs_Å": {"Rb–Rb": 3.84}, "lowest_mixture_of_other_formulas": [{"formula": "RbH2PO4", "space_group": "Fdd2", "share_of_atoms": 0.889, "formation_energy_eV_per_atom": -1.96, "structure_is_from": "the Materials Project"}, {"formula": "H2", "share_of_atoms": 0.111}], "energy_above_that_mixture_meV_per_atom": 56}, "structure": {"cell": {"a": 14.807, "b": 9.102, "c": 6.838, "beta": 98.93}, "sites": [["Rb", "4e", 0.1331, 0.1545, 0.1161], ["Rb", "4e", 0.3192, 0.6155, 0.9111], ["H", "4e", 0.0754, 0.6856, 0.7917], ["H", "4e", 0.2056, 0.5568, 0.373], ["H", "4e", 0.3086, 0.5377, 0.4305], ["H", "4e", 0.3272, 0.1744, 0.5751], ["H", "4e", 0.3257, 0.2145, 0.9041], ["H", "4e", 0.4961, 0.1639, 0.3048], ["P", "4e", 0.0582, 0.5672, 0.0652], ["P", "4e", 0.4887, 0.0489, 0.8517], ["O", "4e", 0.0196, 0.7043, 0.1471], ["O", "4e", 0.1087, 0.6074, 0.8819], ["O", "4e", 0.1224, 0.0266, 0.7052], ["O", "4e", 0.2566, 0.5859, 0.4754], ["O", "4e", 0.2881, 0.2126, 0.4582], ["O", "4e", 0.3863, 0.0622, 0.7855], ["O", "4e", 0.4567, 0.6895, 0.6455], ["O", "4e", 0.4658, 0.0635, 0.2798]], "relaxed_in": "r²SCAN", "before_relaxation": {"source": "a calculated one from the Materials Project", "space_group": "P2_1/c", "cell": {"a": 14.987, "b": 9.2, "c": 7.024, "beta": 100.22}, "sites": [["Rb", "4e", 0.1304, 0.1564, 0.1131], ["Rb", "4e", 0.3229, 0.6158, 0.9077], ["H", "4e", 0.0744, 0.6855, 0.7945], ["H", "4e", 0.2051, 0.5619, 0.3746], ["H", "4e", 0.3086, 0.5453, 0.4378], ["H", "4e", 0.3253, 0.1757, 0.5687], ["H", "4e", 0.3246, 0.2112, 0.901], ["H", "4e", 0.4943, 0.1625, 0.2999], ["P", "4e", 0.0586, 0.5678, 0.0668], ["P", "4e", 0.4861, 0.0503, 0.8546], ["O", "4e", 0.021, 0.7044, 0.1493], ["O", "4e", 0.1075, 0.6077, 0.8868], ["O", "4e", 0.1238, 0.0249, 0.706], ["O", "4e", 0.2562, 0.5942, 0.4768], ["O", "4e", 0.2873, 0.2133, 0.4503], ["O", "4e", 0.3834, 0.0614, 0.7873], ["O", "4e", 0.4613, 0.6927, 0.6406], ["O", "4e", 0.4672, 0.0592, 0.2736]]}}, "notes_on_the_results": {"notes": ["The relaxed crystal is itself among the listed phases, one from the Materials Project, and the Materials Project or the COD lists a sample in its space group.", "No moments survive from a start with parallel spins.", "The band gap is direct, at Γ. The valence bands are as high at the zone-boundary point k = (0.5, 0, 0), to within 0.01 eV. Here k is in the reciprocal axes of the conventional cell."]}, "run_times": {"relaxation_and_ground_state": ["The learned potential PET-MAD, first guess at the structure, which DFT may not use (72 atoms): 22 s on 4 vCPUs (AMD EPYC).", "r²SCAN single point, 2 runs (72 atoms): 15 s (12 k-points, spin-polarised) and 20 s (48 k-points) on 16 vCPUs (AMD EPYC).", "r²SCAN relaxation (72 atoms, 12 k-points, 8 steps): 27 s on 16 vCPUs (AMD EPYC).", "r²SCAN single point with band energies, 2 runs (72 atoms, 12 k-points): 18 s (bands at 10 k-points) and 31 s (bands at 46 k-points) on 16 vCPUs (AMD EPYC).", "Together these used 31 vCPU-minutes."]}}